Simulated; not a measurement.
{"material": "amorphous La₀.₉Hf₀.₁O₁.₅₅ on InAlAs₂", "family": "amorphous insulators on silicon, germanium and other cubic channels", "design": {"channel": "InAlAs2", "host": "La", "guest": "Hf", "share": 0.1, "nitrogen": 0}, "what": "one cell of amorphous La₀.₉Hf₀.₁O₁.₅₅", "formula": "Hf4La32O56", "method": "Quenched from the melt with the learned potential PET-MAD, which also gave the vibrations, and relaxed with its cell in r²SCAN (our DFT code). The gap with vibrations is from one snapshot, so its difference from the gap at rest is noisy. A gap is at Γ. It passes over one filled level for every 20 anions, and up to as many empty ones that are spread over fewer than ten atoms. The optical permittivity is from r²SCAN in VASP.", "check_against_measurements": {"summary": "This method failed its check, against internal photoemission from one group on 12 channels and photoemission from seven groups on silicon. Between channels, a change in the insulator's conduction edge over the channel's valence edge was 0.68 eV off (root mean square), where 0.5 was allowed and predicting no change gives 0.70. A change of insulator was 0.69 eV off for electrons, against 0.64, and 0.87 for holes, against 0.92. Without silica, both were about twice as far off as predicting no change. Against internal photoemission, the conduction edges of insulators other than silica lay 0.5 eV too low on silicon, on average, and 0.5 eV too high on germanium. Barriers for holes were 0.7 eV too high on average, and Al₂O₃'s and HfO₂'s on silicon 0.9 to 2.3 eV too high. Nine of the alloy channels weren't compared, SiGe among them. The channel's gap, which the barrier for electrons subtracts, is unchecked, as are the density, the permittivity and the bonds.", "properties": {}}, "caveats": ["By our own rule, a cell is partly crystallised if its cations' strongest Bragg peak is over half a perfect crystal's. Glassy ones have 0.15 to 0.4 of it, and some lie between.", "The hybrid's gaps of these glasses can miss those of real films by about 2 eV either way. Silica's is 9.9 eV against a measured 8.9 (Afanas'ev and Stesmans, 2000)."], "quench_ps": 13.8, "partly_crystallised": false, "density_g_cm3": 6.276, "optical_permittivity_zz": 4.077, "gap_ev": {"r2scan": 3.895, "hse06": 4.88, "dielectric_dependent_pbe0": 5.576, "dielectric_dependent_pbe0_with_vibrations": 5.375}, "cations": {"Hf": {"anions_around": 5.25, "median_bond_angstrom": 2.046}, "La": {"anions_around": 6.219, "median_bond_angstrom": 2.46}}, "largest_force_left_ev_angstrom": 0.066, "structure_from_learned_potential": {"lattice_angstrom": [[11.658, 0.0, 0.0], [0.0, 11.658, 0.0], [0.0, 0.0, 11.658]], "sites_fractional": [["O", 0.4121, 0.1322, 0.16], ["Hf", 0.2144, 0.0168, 0.5281], ["O", 0.6829, 0.2988, 0.0289], ["O", 0.1253, 0.201, 0.8971], ["La", 0.751, 0.8945, 0.1195], ["La", 0.2277, 0.6883, 0.748], ["O", 0.5994, 0.3881, 0.5396], ["O", 0.0296, 0.7499, 0.0868], ["La", 0.0718, 0.9456, 0.1398], ["La", 0.1929, 0.634, 0.0723], ["La", 0.5638, 0.6633, 0.2268], ["La", 0.431, 0.9675, 0.0368], ["O", 0.5457, 0.4048, 0.8305], ["O", 0.6009, 0.1831, 0.4086], ["La", 0.9391, 0.6818, 0.2757], ["La", 0.9567, 0.2223, 0.6554], ["O", 0.6413, 0.9227, 0.679], ["La", 0.1926, 0.4155, 0.5162], ["O", 0.9331, 0.3684, 0.0237], ["O", 0.4201, 0.3115, 0.3428], ["O", 0.3539, 0.6737, 0.2211], ["O", 0.5602, 0.5691, 0.0315], ["La", 0.3272, 0.4685, 0.2546], ["O", 0.9625, 0.0323, 0.7283], ["O", 0.8146, 0.9486, 0.4989], ["La", 0.0783, 0.4016, 0.8739], ["La", 0.7617, 0.3922, 0.4037], ["O", 0.4221, 0.3719, 0.0888], ["O", 0.9219, 0.4376, 0.7159], ["La", 0.1196, 0.0058, 0.8539], ["O", 0.3749, 0.3803, 0.6007], ["La", 0.8562, 0.1876, 0.0443], ["La", 0.7927, 0.9729, 0.8192], ["O", 0.4527, 0.8585, 0.8703], ["La", 0.9133, 0.0888, 0.3579], ["O", 0.76, 0.1788, 0.7519], ["O", 0.8392, 0.22, 0.4988], ["La", 0.595, 0.2079, 0.8693], ["O", 0.2801, 0.9654, 0.3737], ["O", 0.6138, 0.6415, 0.7074], ["O", 0.8698, 0.4933, 0.2513], ["O", 0.69, 0.058, 0.9835], ["La", 0.4834, 0.5591, 0.5713], ["La", 0.6906, 0.0949, 0.5657], ["O", 0.1162, 0.5777, 0.6258], ["O", 0.9105, 0.9132, 0.2544], ["O", 0.6273, 0.4478, 0.2542], ["O", 0.7775, 0.5748, 0.8978], ["O", 0.1359, 0.3056, 0.6751], ["La", 0.7214, 0.4678, 0.7385], ["O", 0.4112, 0.1303, 0.8979], ["La", 0.0316, 0.383, 0.2152], ["La", 0.4456, 0.9281, 0.6986], ["O", 0.0598, 0.075, 0.5053], ["O", 0.7746, 0.5458, 0.5561], ["O", 0.7596, 0.7007, 0.1824], ["O", 0.3528, 0.613, 0.9074], ["O", 0.9817, 0.4313, 0.4651], ["O", 0.0872, 0.8166, 0.7885], ["Hf", 0.4354, 0.4683, 0.9447], ["La", 0.7535, 0.4837, 0.0804], ["O", 0.3844, 0.7479, 0.621], ["O", 0.9453, 0.997, 0.9918], ["La", 0.2741, 0.1578, 0.304], ["La", 0.5957, 0.7125, 0.8982], ["Hf", 0.4782, 0.268, 0.5032], ["La", 0.315, 0.23, 0.7296], ["O", 0.5056, 0.158, 0.6456], ["La", 0.9327, 0.7117, 0.8939], ["O", 0.1003, 0.5956, 0.8953], ["O", 0.1804, 0.4209, 0.0789], ["O", 0.8128, 0.2184, 0.2344], ["La", 0.3212, 0.7574, 0.4171], ["O", 0.3036, 0.3683, 0.8769], ["O", 0.8518, 0.7811, 0.716], ["La", 0.2768, 0.2336, 0.0262], ["O", 0.2591, 0.0265, 0.6967], ["O", 0.9293, 0.7015, 0.485], ["O", 0.5617, 0.8341, 0.1151], ["O", 0.7607, 0.8181, 0.9427], ["O", 0.3105, 0.1677, 0.5043], ["Hf", 0.9507, 0.5493, 0.5761], ["O", 0.5455, 0.7026, 0.4312], ["O", 0.1807, 0.8468, 0.5446], ["La", 0.5716, 0.2568, 0.2074], ["O", 0.1906, 0.3411, 0.3285], ["O", 0.0732, 0.1375, 0.2193], ["La", 0.9856, 0.8687, 0.5949], ["O", 0.2319, 0.9842, 0.0288], ["O", 0.1102, 0.5734, 0.2453], ["La", 0.7177, 0.7573, 0.5638], ["O", 0.323, 0.559, 0.442]]}, "structure_after_r2scan": {"lattice_angstrom": [[12.081, 0.166, -0.213], [0.166, 11.238, -0.073], [-0.213, -0.073, 11.807]], "sites_fractional": [["O", 0.4244, 0.1229, 0.153], ["Hf", 0.2023, 0.0304, 0.5369], ["O", 0.6909, 0.304, 0.033], ["O", 0.1485, 0.1996, 0.9228], ["La", 0.7387, 0.9045, 0.1116], ["La", 0.2265, 0.687, 0.747], ["O", 0.6111, 0.3729, 0.5559], ["O", 0.0053, 0.7351, 0.0707], ["La", 0.0617, 0.9338, 0.1408], ["La", 0.2009, 0.6674, 0.0645], ["La", 0.5621, 0.6694, 0.2214], ["La", 0.4148, 0.9505, 0.0215], ["O", 0.5435, 0.4179, 0.8358], ["O", 0.5298, 0.1215, 0.446], ["La", 0.935, 0.6948, 0.2718], ["La", 0.9528, 0.2286, 0.6324], ["O", 0.6428, 0.925, 0.6663], ["La", 0.1983, 0.3872, 0.5122], ["O", 0.9452, 0.3625, 0.0261], ["O", 0.4487, 0.3269, 0.3702], ["O", 0.3566, 0.665, 0.2166], ["O", 0.5679, 0.5804, 0.0304], ["La", 0.3402, 0.4625, 0.261], ["O", 0.9612, 0.045, 0.7262], ["O", 0.8117, 0.9536, 0.4965], ["La", 0.078, 0.3978, 0.8724], ["La", 0.7638, 0.4212, 0.4056], ["O", 0.4386, 0.381, 0.0902], ["O", 0.9306, 0.4384, 0.7232], ["La", 0.1136, 0.0051, 0.8557], ["O", 0.3738, 0.3923, 0.6162], ["La", 0.858, 0.1768, 0.0433], ["La", 0.797, 0.9719, 0.8106], ["O", 0.477, 0.8718, 0.8543], ["La", 0.8894, 0.0777, 0.3496], ["O", 0.7512, 0.2025, 0.7414], ["O", 0.8162, 0.2285, 0.4719], ["La", 0.5919, 0.2075, 0.8673], ["O", 0.2851, 0.9685, 0.4022], ["O", 0.615, 0.6374, 0.6921], ["O", 0.8936, 0.4813, 0.2534], ["O", 0.6997, 0.0604, 0.9595], ["La", 0.4734, 0.5753, 0.5627], ["La", 0.6854, 0.1011, 0.5644], ["O", 0.1247, 0.5642, 0.6274], ["O", 0.9006, 0.9013, 0.2417], ["O", 0.6482, 0.4431, 0.2461], ["O", 0.7763, 0.5667, 0.892], ["O", 0.1302, 0.2914, 0.685], ["La", 0.7246, 0.4513, 0.7311], ["O", 0.4075, 0.138, 0.9129], ["La", 0.0447, 0.3576, 0.2076], ["La", 0.4502, 0.93, 0.6798], ["O", 0.0487, 0.0849, 0.5005], ["O", 0.7909, 0.5408, 0.5639], ["O", 0.753, 0.6982, 0.1855], ["O", 0.3543, 0.6342, 0.9137], ["O", 0.9928, 0.4107, 0.4826], ["O", 0.0807, 0.8143, 0.7797], ["Hf", 0.4409, 0.4838, 0.9486], ["La", 0.7644, 0.4924, 0.0793], ["O", 0.3762, 0.7457, 0.6178], ["O", 0.9501, 0.9932, 0.9757], ["La", 0.358, 0.1369, 0.3341], ["La", 0.6087, 0.7089, 0.8812], ["Hf", 0.4781, 0.2762, 0.5362], ["La", 0.3121, 0.2321, 0.7493], ["O", 0.5006, 0.165, 0.6772], ["La", 0.9331, 0.7016, 0.8873], ["O", 0.1114, 0.5939, 0.8924], ["O", 0.1855, 0.4619, 0.1187], ["O", 0.7507, 0.1245, 0.2077], ["La", 0.2613, 0.7561, 0.3984], ["O", 0.3028, 0.3847, 0.8936], ["O", 0.8535, 0.7791, 0.7104], ["La", 0.2932, 0.2501, 0.0433], ["O", 0.2563, 0.0249, 0.7027], ["O", 0.9358, 0.6921, 0.4817], ["O", 0.5564, 0.8492, 0.1191], ["O", 0.7631, 0.8169, 0.9357], ["O", 0.2989, 0.1842, 0.5261], ["Hf", 0.9642, 0.5439, 0.5837], ["O", 0.5801, 0.6682, 0.4291], ["O", 0.1635, 0.856, 0.5463], ["La", 0.5898, 0.2542, 0.1903], ["O", 0.2169, 0.3035, 0.307], ["O", 0.9992, 0.1487, 0.195], ["La", 0.9813, 0.8715, 0.5938], ["O", 0.2193, 0.9059, 0.0226], ["O", 0.1244, 0.766, 0.2637], ["La", 0.7217, 0.751, 0.5579], ["O", 0.2957, 0.5505, 0.4349]]}, "run_times": ["r²SCAN and HSE06 on the channel's crystal in our DFT code (8 atoms): 322 s on 16 vCPUs (Intel Xeon).", "melt, quench and vibrations of the glass with PET-MAD, 6 runs (92 atoms): 702 to 2,034 s each on 4 vCPUs (AMD EPYC, Intel Xeon).", "r²SCAN relaxation of the glass in our DFT code, 6 runs (92 atoms): 170 to 773 s each on 16 vCPUs (AMD EPYC, Intel Xeon).", "levels of the glass in our DFT code, once with HSE06 and twice with dielectric-dependent PBE0, 6 runs (92 atoms): 469 to 843 s each on 16 vCPUs (AMD EPYC, Intel Xeon).", "melt and quench of the insulator on the channel with PET-MAD, 10 runs (225 atoms): 493 to 1,191 s each on 16 vCPUs (AMD EPYC, Intel Xeon).", "r²SCAN relaxation of the stack in our DFT code, 10 runs (225 atoms): 322 to 785 s each on 16 vCPUs (AMD EPYC, Intel Xeon)."]}